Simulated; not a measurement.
{"material": "Ti₂Cu₃ on SiGe(001)", "family": "metallic compounds on silicon and germanium", "design": {"semiconductor": "SiGe", "face": "(001)", "contact": "Ti2Cu3"}, "name": "Ti₂Cu₃ on SiGe(001)", "semiconductor": "SiGe", "semiconductor_face": "(001)", "contact": "Ti2Cu3", "contact_structure": "relaxed from COD 1525232", "contact_space_group": "P4/nmm", "spin": "none, so any magnetic order is left out", "terminating_element": null, "segregated_element": null, "method": "Periodic cells of alternating semiconductor and contact, each with two interfaces and its own orientation of the contact, which takes the strain. The learned potential PET-MAD chose each cell's endings and arrangement. Our DFT code then relaxed all but the semiconductor's middle in r²SCAN (PAW, 480 eV). A barrier joins r²SCAN's Fermi level to the bulk's HSE06 band edges through the electrostatic potential in that middle, with spin–orbit coupling in the valence edge. It and the interface energy are means of the cell's two interfaces. The interface energy is against the bulk semiconductor and the strained contact, whose strain energy is the learned potential's, at the chemical potentials given, which are in the middle of any range that is left free, and against the pure element for any added atoms. That with no reservoir has each cell at the potentials that favour it least, of those that the two crystals allow. A relaxation has settled once its forces are under 0.12 eV/Å and the next step promises under 0.03 eV, or once they are under 0.35 eV/Å and two steps have gained under 0.03 eV.", "check_against_measurements": {"summary": "This method failed its comparison with measurements on such contacts. Against published barriers of 12 compound contacts on Si and Ge, half of them sputtered nitrides and most with one reading, it was 0.30 eV off (root mean square). The difference between two contacts was 0.36 eV off, which is worse than the 0.26 eV of predicting none, and had the right sign in only 7 of 18 pairs that differ by 0.2 eV or more. Three of the nitrides, including the worst miss, had an amorphous layer at the interface, which the calculation lacks, but it fails without them too. SiGe and interface energies are unchecked. So these values are this method's, and aren't known to be a real contact's.", "properties": {}}, "notes": ["every interface is clean and at 0 K; the search lets the outer 3 to 4 Å of each crystal mix, which for a reactive metal can take up most or all of the contact, as that may be only 11 Å thick", "the search is short and can miss the lowest arrangement, and the barriers have no image lowering or band bending", "the k-mesh is shifted to leave out the zone's centre, so states at a band's very edge aren't sampled; a negative barrier means that the Fermi level lies in the band, and its size is rough", "VASP supplied the band edges' small steps from the k-mesh to the true extrema, and the spin–orbit shift", "SiGe is an ordered crystal, which stands for the alloy with equal parts"], "caution": "Some of these results are doubtful; see the notes after them.", "electron_barrier_eV": 0.63, "hole_barrier_eV": 0.4, "hse06_band_gap_eV": 1.03, "interface_energy_J_per_m2": -0.35, "interface_energy_with_no_reservoir_J_per_m2": -0.01, "values_are": "means over the cells", "cells_without_a_result": 0, "barrier_standard_error_eV": 0.14, "barrier_standard_error_is": "from the 0.14 eV by which such a contact's cells usually scatter", "chemical_potentials_against_the_elements_eV": {"Si": 0.01, "Ge": 0.01, "Ti": -0.17, "Cu": -0.11}, "cells": [{"contact_face": "(001)", "contact_strains_percent": [-0.8, -0.8], "area_angstrom2": 76.9, "formula": "Cu48Ge50Si48Ti50", "electron_barrier_eV": 0.63, "hole_barrier_eV": 0.4, "interface_energy_J_per_m2": -0.35, "rough_electron_barriers_at_the_semiconductors_upper_and_lower_faces_from_the_field_in_its_middle_eV": [0.72, 0.55], "k_mesh": [4, 4, 1], "largest_force_eV_per_angstrom": 0.056, "relaxation_settled": true, "thickest_mixed_layer_angstrom": 3.9, "contact_atoms": 98, "contact_atoms_over_3.6_angstrom_from_the_semiconductors": 57, "structure_from_the_learned_potential": {"lattice_angstrom": [[3.921, 7.841, 0.0], [-7.841, 3.921, 0.0], [1.599, 3.959, 43.797]], "species": ["Cu", "Cu", "Cu", "Cu", "Cu", "Cu", "Cu", "Cu", "Ti", "Ti", "Ti", "Ti", "Ti", "Ti", "Ti", "Ti", "Ge", "Ge", "Si", "Ti", "Ge", "Ti", "Ti", "Ti", "Ti", "Ti", "Si", "Ti", "Si", "Ge", "Ti", "Ge", "Ge", "Si", "Ge", "Ge", "Ge", "Ti", "Si", "Si", "Si", "Si", "Si", "Ge", "Ge", "Ge", "Ge", "Ge", "Si", "Si", "Si", "Si", "Si", "Ge", "Ge", "Ge", "Ge", "Ge", "Si", "Si", "Si", "Si", "Si", "Ge", "Ge", "Ge", "Ge", "Ge", "Si", "Si", "Si", "Si", "Si", "Ge", "Ge", "Ge", "Ge", "Ge", "Si", "Si", "Si", "Si", "Si", "Ge", "Ge", "Ge", "Ge", "Ge", "Si", "Si", "Si", "Si", "Si", "Ge", "Ge", "Ge", "Ge", "Ge", "Si", "Si", "Si", "Si", "Si", "Ge", "Ge", "Ge", "Ge", "Ge", "Si", "Si", "Si", "Si", "Si", "Ge", "Si", "Ge", "Ti", "Ge", "Ti", "Ge", "Ti", "Si", "Ti", "Si", "Ti", "Ti", "Ti", "Ti", "Ti", "Ge", "Ge", "Si", "Ti", "Ti", "Ti", "Ti", "Ti", "Ti", "Ti", "Ti", "Cu", "Cu", "Cu", "Cu", "Cu", "Cu", "Cu", "Cu", "Cu", "Cu", "Cu", "Cu", "Cu", "Cu", "Cu", "Cu", "Ti", "Ti", "Ti", "Ti", "Ti", "Ti", "Ti", "Ti", "Cu", "Cu", "Cu", "Cu", "Cu", "Cu", "Cu", "Cu", "Cu", "Cu", "Cu", "Cu", "Cu", "Cu", "Cu", "Cu", "Ti", "Ti", "Ti", "Ti", "Ti", "Ti", "Ti", "Ti", "Cu", "Cu", "Cu", "Cu", "Cu", "Cu", "Cu", "Cu"], "cartesian_positions_angstrom": [[-4.215, 2.368, -16.989], [-0.205, 0.454, -16.983], [-1.367, 3.091, -17.027], [0.579, 6.876, -16.938], [-5.325, 4.949, -16.946], [-1.967, 6.128, -16.917], [1.97, 4.243, -16.892], [-3.335, 8.767, -16.905], [-2.348, 1.195, -15.697], [-2.413, 10.731, -15.621], [-3.122, 4.229, -15.563], [0.647, 2.461, -15.579], [2.658, 6.335, -15.53], [-1.2, 8.067, -15.443], [-3.725, 6.884, -14.983], [-0.396, 5.218, -14.827], [2.039, 4.31, -14.285], [-5.379, 4.9, -14.387], [-1.461, 2.914, -14.037], [-0.339, 0.425, -13.928], [0.842, 7.527, -13.806], [-4.176, 2.219, -13.731], [-3.24, 9.357, -13.341], [-1.628, 6.954, -12.876], [-3.354, 4.698, -12.706], [0.959, 2.587, -12.701], [-4.316, 7.297, -12.235], [1.752, 5.727, -12.127], [-5.816, 3.629, -12.314], [-0.779, 4.52, -12.077], [-2.022, 1.803, -11.779], [3.692, 7.629, -11.403], [-0.808, 8.822, -11.354], [-0.183, 6.363, -10.46], [-4.004, 9.271, -10.395], [-3.814, 5.848, -10.32], [0.098, 1.998, -10.231], [-4.0, 3.179, -10.379], [1.802, 5.872, -9.155], [-1.947, 9.704, -9.13], [-2.046, 2.001, -9.092], [-5.789, 5.854, -8.936], [-1.898, 5.969, -8.926], [1.96, 7.851, -7.713], [-5.862, 3.85, -7.64], [-1.942, 3.937, -7.636], [1.91, 3.952, -7.641], [-1.935, 7.895, -7.558], [0.041, 7.848, -6.238], [-3.908, 3.911, -6.244], [-3.942, 7.868, -6.25], [-0.014, -0.014, -6.277], [-0.008, 3.916, -6.226], [-3.921, 1.96, -4.852], [-3.921, 5.881, -4.852], [-3.921, 9.802, -4.852], [0.0, 1.96, -4.852], [0.0, 5.881, -4.852], [1.96, 5.881, -3.465], [-1.96, 1.96, -3.465], [-1.96, 5.881, -3.465], [-1.96, 9.802, -3.465], [-5.881, 5.881, -3.465], [1.96, 7.841, -2.079], [-1.96, 3.921, -2.079], [-1.96, 7.841, -2.079], [-5.881, 3.921, -2.079], [1.96, 3.921, -2.079], [-3.921, 7.841, -0.693], [0.0, 0.0, -0.693], [0.0, 3.921, -0.693], [0.0, 7.841, -0.693], [-3.921, 3.921, -0.693], [-3.921, 9.802, 0.693], [0.0, 1.96, 0.693], [0.0, 5.881, 0.693], [-3.921, 1.96, 0.693], [-3.921, 5.881, 0.693], [-1.96, 5.881, 2.079], [-1.96, 9.802, 2.079], [-5.881, 5.881, 2.079], [1.96, 5.881, 2.079], [-1.96, 1.96, 2.079], [-1.96, 7.841, 3.465], [-5.881, 3.921, 3.465], [1.96, 3.921, 3.465], [1.96, 7.841, 3.465], [-1.96, 3.921, 3.465], [0.0, 3.921, 4.852], [0.0, 7.841, 4.852], [-3.921, 3.921, 4.852], [-3.921, 7.841, 4.852], [0.0, 0.0, 4.852], [0.039, 5.872, 6.235], [-3.914, 1.962, 6.266], [-3.966, 5.872, 6.238], [-3.866, 9.798, 6.228], [-0.044, 1.978, 6.246], [-1.961, 5.841, 7.567], [2.036, 5.866, 7.61], [-5.949, 5.905, 7.641], [-1.942, 9.721, 7.676], [-1.976, 2.078, 7.699], [1.954, 7.888, 8.928], [-5.858, 3.886, 8.966], [-2.082, 7.698, 9.032], [-5.85, 7.865, 9.074], [-1.909, 4.046, 9.178], [-0.024, 7.281, 10.163], [-3.929, 11.699, 10.286], [-3.987, 4.606, 10.334], [0.185, 4.686, 10.5], [-4.013, 7.307, 10.57], [0.713, 1.676, 11.772], [-4.468, 10.107, 11.89], [-0.993, 8.643, 12.176], [-1.256, 3.445, 12.321], [-3.962, 3.094, 12.224], [0.709, 6.599, 12.435], [-2.047, 5.98, 12.776], [-4.675, 5.69, 12.749], [1.463, 4.082, 12.875], [-3.47, 8.129, 13.027], [3.048, 8.17, 13.284], [-2.356, 10.861, 13.922], [1.02, 9.206, 14.168], [0.459, 2.228, 14.39], [2.405, 5.96, 14.422], [-0.45, 5.007, 14.501], [-3.492, 3.991, 14.585], [-1.395, 8.247, 14.744], [-4.942, 7.208, 14.851], [-2.693, 6.211, 15.801], [3.377, 8.059, 15.948], [-3.526, 9.009, 16.066], [-5.51, 4.986, 16.034], [0.436, 7.074, 16.132], [-1.591, 3.088, 16.125], [-0.577, 10.146, 16.285], [1.199, 4.252, 16.376], [-0.894, 5.19, 17.502], [2.465, 6.237, 17.547], [-4.675, 6.967, 17.54], [0.453, 2.157, 17.532], [-1.518, 8.14, 17.57], [1.369, 8.937, 17.57], [-3.426, 4.341, 17.59], [-2.658, 10.872, 17.604], [1.276, 4.318, 18.862], [-5.546, 4.954, 18.79], [-2.641, 6.334, 18.797], [-1.586, 3.069, 18.784], [3.389, 8.162, 18.823], [-3.616, 8.883, 18.792], [-0.499, 10.156, 18.84], [0.364, 6.962, 18.791], [-0.74, 5.125, 20.176], [0.413, 2.252, 20.193], [-4.666, 7.03, 20.182], [-3.499, 4.239, 20.202], [1.368, 8.971, 20.199], [2.377, 6.184, 20.2], [-2.583, 10.892, 20.208], [-1.543, 8.155, 20.187], [1.316, 4.349, 21.583], [-5.586, 4.953, 21.603], [-2.603, 6.317, 21.588], [-1.637, 3.041, 21.591], [3.462, 8.189, 21.613], [-3.646, 8.878, 21.599], [-0.461, 10.148, 21.605], [0.3, 6.964, 21.592], [-0.784, 5.045, 22.818], [0.453, 2.34, 22.836], [-4.724, 6.96, 22.82], [-3.476, 4.296, 22.83], [1.374, 8.881, 22.83], [2.403, 6.286, 22.827], [-2.577, 10.794, 22.836], [-1.534, 8.236, 22.822], [1.324, 4.294, 24.197], [-5.569, 5.005, 24.246], [-2.615, 6.234, 24.202], [-1.64, 3.085, 24.23], [3.448, 8.138, 24.267], [-3.639, 8.969, 24.234], [-0.498, 10.08, 24.257], [0.31, 7.05, 24.212], [-0.767, 5.024, 25.55], [0.444, 2.387, 25.633], [-4.723, 6.942, 25.574], [-3.511, 4.317, 25.642], [1.445, 8.838, 25.696], [2.386, 6.319, 25.584], [-2.534, 10.742, 25.719], [-1.591, 8.245, 25.581]]}, "structure_relaxed_in_r2scan": {"lattice_angstrom": [[3.921, 7.841, 0.0], [-7.841, 3.921, 0.0], [1.542, 3.896, 43.805]], "species": ["Cu", "Cu", "Cu", "Cu", "Cu", "Cu", "Cu", "Cu", "Ti", "Ti", "Ti", "Ti", "Ti", "Ti", "Ti", "Ti", "Ge", "Ge", "Si", "Ti", "Ge", "Ti", "Ti", "Ti", "Ti", "Ti", "Si", "Ti", "Si", "Ge", "Ti", "Ge", "Ge", "Si", "Ge", "Ge", "Ge", "Ti", "Si", "Si", "Si", "Si", "Si", "Ge", "Ge", "Ge", "Ge", "Ge", "Si", "Si", "Si", "Si", "Si", "Ge", "Ge", "Ge", "Ge", "Ge", "Si", "Si", "Si", "Si", "Si", "Ge", "Ge", "Ge", "Ge", "Ge", "Si", "Si", "Si", "Si", "Si", "Ge", "Ge", "Ge", "Ge", "Ge", "Si", "Si", "Si", "Si", "Si", "Ge", "Ge", "Ge", "Ge", "Ge", "Si", "Si", "Si", "Si", "Si", "Ge", "Ge", "Ge", "Ge", "Ge", "Si", "Si", "Si", "Si", "Si", "Ge", "Ge", "Ge", "Ge", "Ge", "Si", "Si", "Si", "Si", "Si", "Ge", "Si", "Ge", "Ti", "Ge", "Ti", "Ge", "Ti", "Si", "Ti", "Si", "Ti", "Ti", "Ti", "Ti", "Ti", "Ge", "Ge", "Si", "Ti", "Ti", "Ti", "Ti", "Ti", "Ti", "Ti", "Ti", "Cu", "Cu", "Cu", "Cu", "Cu", "Cu", "Cu", "Cu", "Cu", "Cu", "Cu", "Cu", "Cu", "Cu", "Cu", "Cu", "Ti", "Ti", "Ti", "Ti", "Ti", "Ti", "Ti", "Ti", "Cu", "Cu", "Cu", "Cu", "Cu", "Cu", "Cu", "Cu", "Cu", "Cu", "Cu", "Cu", "Cu", "Cu", "Cu", "Cu", "Ti", "Ti", "Ti", "Ti", "Ti", "Ti", "Ti", "Ti", "Cu", "Cu", "Cu", "Cu", "Cu", "Cu", "Cu", "Cu"], "cartesian_positions_angstrom": [[-4.179, 2.367, -16.947], [-0.162, 0.43, -16.948], [-1.269, 3.207, -16.99], [0.666, 6.938, -16.942], [-5.216, 5.043, -16.928], [-1.884, 6.1, -16.932], [1.999, 4.23, -16.88], [-3.259, 8.906, -16.9], [-2.279, 1.228, -15.694], [-2.304, 10.842, -15.544], [-3.06, 4.239, -15.494], [0.675, 2.44, -15.543], [2.723, 6.308, -15.509], [-1.159, 8.086, -15.432], [-3.687, 6.965, -15.172], [-0.338, 5.208, -14.876], [2.081, 4.287, -14.252], [-5.293, 5.049, -14.347], [-1.404, 2.926, -14.006], [-0.311, 0.445, -13.924], [0.889, 7.486, -13.825], [-4.07, 2.204, -13.748], [-3.145, 9.245, -13.468], [-1.609, 6.924, -12.954], [-3.315, 4.681, -12.669], [0.925, 2.616, -12.645], [-4.325, 7.331, -12.184], [1.797, 5.744, -12.09], [-5.851, 3.588, -12.47], [-0.749, 4.548, -12.083], [-1.968, 1.837, -11.747], [3.744, 7.65, -11.4], [-0.75, 8.742, -11.388], [-0.164, 6.384, -10.452], [-4.016, 9.301, -10.343], [-3.862, 5.813, -10.311], [0.045, 1.974, -10.155], [-4.059, 3.154, -10.459], [1.779, 5.87, -9.1], [-1.933, 9.682, -9.12], [-2.12, 2.004, -9.065], [-5.808, 5.873, -8.904], [-1.912, 5.956, -8.942], [1.939, 7.858, -7.695], [-5.894, 3.839, -7.64], [-1.963, 3.939, -7.628], [1.908, 3.958, -7.606], [-1.949, 7.875, -7.556], [0.025, 7.843, -6.227], [-3.926, 3.915, -6.242], [-3.943, 7.862, -6.232], [-0.032, -0.011, -6.265], [-0.025, 3.912, -6.216], [-3.921, 1.96, -4.852], [-3.921, 5.881, -4.852], [-3.921, 9.802, -4.852], [0.0, 1.96, -4.852], [0.0, 5.881, -4.852], [1.96, 5.881, -3.465], [-1.96, 1.96, -3.465], [-1.96, 5.881, -3.465], [-1.96, 9.802, -3.465], [-5.881, 5.881, -3.465], [1.96, 7.841, -2.079], [-1.96, 3.921, -2.079], [-1.96, 7.841, -2.079], [-5.881, 3.921, -2.079], [1.96, 3.921, -2.079], [-3.921, 7.841, -0.693], [0.0, 0.0, -0.693], [0.0, 3.921, -0.693], [0.0, 7.841, -0.693], [-3.921, 3.921, -0.693], [-3.921, 9.802, 0.693], [0.0, 1.96, 0.693], [0.0, 5.881, 0.693], [-3.921, 1.96, 0.693], [-3.921, 5.881, 0.693], [-1.96, 5.881, 2.079], [-1.96, 9.802, 2.079], [-5.881, 5.881, 2.079], [1.96, 5.881, 2.079], [-1.96, 1.96, 2.079], [-1.96, 7.841, 3.465], [-5.881, 3.921, 3.465], [1.96, 3.921, 3.465], [1.96, 7.841, 3.465], [-1.96, 3.921, 3.465], [0.0, 3.921, 4.852], [0.0, 7.841, 4.852], [-3.921, 3.921, 4.852], [-3.921, 7.841, 4.852], [0.0, 0.0, 4.852], [0.033, 5.877, 6.231], [-3.922, 1.961, 6.258], [-3.978, 5.871, 6.22], [-3.887, 9.804, 6.23], [-0.054, 1.973, 6.251], [-1.979, 5.86, 7.524], [2.019, 5.871, 7.618], [-5.949, 5.901, 7.623], [-1.951, 9.749, 7.656], [-1.999, 2.05, 7.702], [1.943, 7.87, 8.982], [-5.842, 3.904, 8.964], [-2.135, 7.715, 8.989], [-5.853, 7.855, 9.063], [-1.935, 4.062, 9.122], [-0.103, 7.242, 10.122], [-3.908, 11.769, 10.306], [-3.975, 4.624, 10.338], [0.135, 4.638, 10.454], [-4.008, 7.386, 10.58], [0.693, 1.803, 11.778], [-4.279, 10.139, 11.918], [-0.959, 8.549, 12.192], [-1.342, 3.501, 12.351], [-4.042, 3.056, 12.2], [0.929, 6.613, 12.294], [-2.065, 5.956, 12.807], [-4.702, 5.688, 12.736], [1.445, 4.074, 12.857], [-3.436, 8.117, 13.028], [3.102, 8.173, 13.317], [-2.356, 10.785, 14.02], [1.033, 9.165, 14.161], [0.462, 2.274, 14.433], [2.407, 5.933, 14.447], [-0.382, 5.074, 14.513], [-3.568, 3.941, 14.522], [-1.392, 8.188, 14.753], [-4.905, 7.183, 14.84], [-2.674, 6.139, 15.761], [3.384, 8.044, 15.948], [-3.503, 8.99, 16.065], [-5.496, 4.997, 16.024], [0.478, 7.077, 16.141], [-1.594, 3.135, 16.072], [-0.549, 10.084, 16.255], [1.243, 4.222, 16.368], [-0.834, 5.206, 17.496], [2.472, 6.18, 17.556], [-4.596, 6.973, 17.538], [0.404, 2.137, 17.518], [-1.532, 8.055, 17.565], [1.45, 8.975, 17.553], [-3.454, 4.295, 17.582], [-2.607, 10.894, 17.554], [1.289, 4.262, 18.863], [-5.551, 4.992, 18.778], [-2.624, 6.261, 18.802], [-1.567, 3.123, 18.774], [3.429, 8.096, 18.805], [-3.572, 8.898, 18.795], [-0.488, 10.075, 18.821], [0.4, 6.992, 18.795], [-0.717, 5.134, 20.186], [0.401, 2.218, 20.197], [-4.638, 7.025, 20.185], [-3.515, 4.205, 20.198], [1.426, 8.974, 20.19], [2.392, 6.158, 20.214], [-2.542, 10.883, 20.189], [-1.536, 8.108, 20.192], [1.305, 4.3, 21.592], [-5.582, 4.978, 21.608], [-2.616, 6.259, 21.604], [-1.624, 3.087, 21.602], [3.492, 8.115, 21.624], [-3.614, 8.891, 21.606], [-0.439, 10.068, 21.606], [0.339, 6.996, 21.6], [-0.752, 5.083, 22.832], [0.425, 2.303, 22.841], [-4.702, 6.98, 22.827], [-3.505, 4.253, 22.832], [1.451, 8.894, 22.828], [2.392, 6.228, 22.833], [-2.512, 10.791, 22.829], [-1.545, 8.172, 22.832], [1.329, 4.26, 24.206], [-5.564, 5.014, 24.252], [-2.627, 6.205, 24.226], [-1.635, 3.096, 24.241], [3.482, 8.079, 24.277], [-3.612, 8.972, 24.245], [-0.478, 10.031, 24.249], [0.342, 7.065, 24.228], [-0.733, 5.067, 25.572], [0.418, 2.34, 25.643], [-4.698, 6.974, 25.617], [-3.531, 4.272, 25.66], [1.502, 8.845, 25.678], [2.365, 6.257, 25.624], [-2.47, 10.765, 25.742], [-1.602, 8.184, 25.62]]}}], "notes_on_the_results": {"notes": ["in its cell the two crystals have mixed, so the interface isn't abrupt: the barrier there is that of the mixed layer found, and not of the contact's own crystal and face, and the interface energy includes the heat of that reaction, as far as this thin cell and short search let it go", "the search could add or remove atoms at the chemical potentials given, as if from a reservoir, and the interface energy includes what that gained; had the two crystals been their only source, with pure elements left over, the same cells would give −0.01 J/m², or less if those elements reacted in turn"]}, "run_times": ["structure search with the learned potential PET-MAD, 2 runs (196 to 248 atoms): 1,038 to 1,277 s each on 16 vCPUs (AMD EPYC).", "r²SCAN relaxation in our DFT code (196 atoms): 543 s on 16 vCPUs (AMD EPYC).", "r²SCAN single point in our DFT code (196 atoms): 962 s on 60 vCPUs (AMD EPYC)."]}